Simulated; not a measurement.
{"formula": "Ba2(NO3)(OH)3", "space_group": "P-62m", "property": "Seebeck coefficient against doping and temperature", "of": {"carriers": "holes"}, "method": {"name": "Boltzmann equation at a constant relaxation time, on r²SCAN's bands with spin–orbit coupling", "program": "The DFT code and BoltzTraP2 26.3.1", "known_error": "In our only tests with gaps over 1 eV in r²SCAN, on three oxides and TiCoSb, whose gaps reach 2.2 eV, it fell short of all 14 measured coefficients, typically by a third."}, "notes": ["BoltzTraP2 interpolated the bands from 52 k-points that symmetry leaves distinct, and misses further points near the edges by about 1 meV.", "Each mass is that of one parabolic band with as many holes and the same conductivity or Seebeck coefficient.", "The values without an axis are for grains of all orientations side by side.", "While one sign of carrier conducts, the coefficient depends on how the relaxation time changes with energy, and not on its length. The second set of values has scattering in proportion to the density of states, which in doped crystals missed measurements by more, nearly always falling short, and sometimes had the wrong sign.", "Doping only moves the Fermi level in the static crystal's bands, which is crude at 10²¹ per cm³. Phonon drag and polarons are left out, and whether the crystal can be so doped or so heated isn't calculated.", "The remaining notes are on the crystal's structure and ground state.", "The gap in r²SCAN is typically 20 to 30% too narrow, by our tests."], "caution": "Some of these results are doubtful; see the notes after them.", "values": {"net_doping_per_cm3": [1e+18, 1e+19, 1e+20, 1e+21], "seebeck_coefficient_microvolt_per_K": {"300 K": [580, 384, 208, 113], "600 K": [752, 555, 362, 198], "900 K": [831, 633, 436, 249]}, "seebeck_coefficient_with_scattering_by_density_of_states_microvolt_per_K": {"300 K": [493, 297, 113, -13], "600 K": [622, 424, 230, 64], "900 K": [709, 511, 314, 134]}, "seebeck_coefficient_by_axis_microvolt_per_K": {"a": {"300 K": [579, 383, 206, 104], "600 K": [741, 543, 350, 185], "900 K": [820, 622, 425, 239]}, "c": {"300 K": [581, 385, 209, 121], "600 K": [761, 563, 371, 208], "900 K": [839, 641, 444, 256]}}, "conductivity_over_relaxation_time_1e18_per_ohm_m_s": {"300 K": [0.016, 0.16, 1.5, 9.9], "600 K": [0.0092, 0.091, 0.89, 7.3], "900 K": [0.0063, 0.063, 0.62, 5.7]}, "conductivity_over_relaxation_time_by_axis_1e18_per_ohm_m_s": {"a": {"300 K": [0.011, 0.11, 1.0, 6.7], "600 K": [0.006, 0.06, 0.58, 4.6], "900 K": [0.0039, 0.039, 0.39, 3.5]}, "c": {"300 K": [0.026, 0.26, 2.4, 16], "600 K": [0.015, 0.15, 1.5, 13], "900 K": [0.011, 0.11, 1.1, 10]}}, "fermi_level_below_the_valence_band_top_eV": {"300 K": [-0.11, -0.05, 0.02, 0.12], "600 K": [-0.3, -0.19, -0.06, 0.07], "900 K": [-0.54, -0.36, -0.18, 0.0]}, "conductivity_mass_in_electron_masses": {"300 K": [1.8, 1.8, 1.9, 2.8], "600 K": [3.1, 3.1, 3.2, 3.9], "900 K": [4.5, 4.5, 4.5, 5.0]}, "seebeck_mass_in_electron_masses": {"300 K": [2.0, 2.0, 2.2, 4.2], "600 K": [3.7, 3.7, 3.9, 4.7], "900 K": [4.6, 4.6, 4.6, 4.8]}, "highest_power_factor_over_relaxation_time_1e10_W_per_m_K2_s": {"300 K": 13, "600 K": 28, "900 K": 35}, "doping_at_that_power_factor_per_cm3": {"300 K": 1e+21, "600 K": 1e+21, "900 K": 1e+21}, "seebeck_coefficient_at_that_power_factor_microvolt_per_K": {"300 K": 113, "600 K": 198, "900 K": 249}, "gap_of_these_bands_eV": 3.21}, "structure": {"cell": {"a": 6.94, "c": 3.809}, "sites": [["Ba", "2c", "1/3", "2/3", 0], ["N", "1a", 0, 0, 0], ["H", "3g", 0.3092, 0, 0.5], ["O", "3f", 0.8194, 0, 0], ["O", "3g", 0.4484, 0, 0.5]], "relaxed_in": "r²SCAN", "starting_structure": "a measured one from the Crystallography Open Database"}, "ground_state": {"method": "r²SCAN", "program": "dft", "energy_above_hull_meV_per_atom": 0, "magnetic_order": "none"}, "notes_on_the_results": {"notes": ["The bands have a gap of 3.21 eV, against a gap of 3.24 eV without spin–orbit coupling.", "Within 0.3 eV of their top, the valence bands have maxima at A (one valley), at Γ (one valley, 0.08 eV lower), at Γ (one valley, 0.21 eV lower), at a point near k = (0.33, 0.33, 0.26) (2 valleys, in one spin–orbit branch, 0.26 eV lower) and further off at other points. Here k is in the reciprocal axes of the conventional cell. Valleys with a barrier of under 15 meV between them count as one. Where the coupling parts the spins, a valley that is named for a point may lie beside it.", "The highest power factor is sought among the dopings of 10¹⁷ to 10²¹ per cm³ that give the coefficient the carriers' own sign, and leave the Fermi level within 0.5 eV of the gap. At 300, 600 and 900 K it is still rising at one of those limits."]}, "run_times": {"this_property": ["r²SCAN+SOC single point with band energies, 2 runs (12 atoms, 96 k-points): 8 s (bands at 36 k-points) and 10 s (bands at 44 k-points) on 16 vCPUs (AMD EPYC).", "BoltzTraP2, band interpolation and Boltzmann transport (12 atoms, 16 bands, 52 irreducible k-points): 7 s on 4 vCPUs (Intel Xeon).", "BoltzTraP2, band interpolation and search for valleys (12 atoms, 16 bands, 52 irreducible k-points): 3 s on 4 vCPUs (Intel Xeon).", "Together these used 5.5 vCPU-minutes."]}}